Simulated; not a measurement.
{"formula": "Bi6HfO8(PO4)2", "space_group": "C2", "property": "point defect", "of": {"defect": "interstitial Hf"}, "method": {"name": "HSE06 supercell at one k-point, with the atoms held where r²SCAN left them after a search in PBEsol, and corrected for its size", "program": "VASP 6.6.1, with our DFT code for the band gap and the permittivities, and pydefect 0.10.1 for the correction"}, "notes": ["Charges from +5 to 0 were calculated, in a supercell of 75 atoms whose images lie 11.3 Å apart. There, at one mean-value k-point, away from Γ, VASP relaxed 15 defect structures with PBEsol, and then, with r²SCAN, the best at each charge that the defect held. A relaxation stops, often at its first step in the second functional, once it is predicted to gain under 4 meV more in the first or 8 meV in the second, and that gain is counted. One that runs out of steps may have up to 50 meV left. The size correction (after Kumagai and Oba) uses a static permittivity of 19 to 47 by axis.", "The remaining notes are on the crystal's structure and ground state.", "With spin–orbit coupling a gap in r²SCAN is usually too narrow, so it needn't be nearer the real one than the gap without."], "caution": "Some of these results are doubtful; see the notes after them.", "values": {"host_band_gap_eV": 4.11, "stable_charges": [5, 4, 2, 1, 0], "further_charges_may_be_stable": true, "transition_levels": [{"charges": "+5/+4", "above_valence_band_eV": 0.58, "below_conduction_band_eV": 3.54}, {"charges": "+4/+2", "above_valence_band_eV": 2.02, "below_conduction_band_eV": 2.1}, {"charges": "+2/+1", "above_valence_band_eV": 3.74, "below_conduction_band_eV": 0.37}, {"charges": "+1/0", "above_valence_band_eV": 3.98, "below_conduction_band_eV": 0.13}]}, "structure": {"cell": {"a": 15.581, "b": 5.458, "c": 11.429, "beta": 132.78}, "sites": [["Bi", "4c", 0.0089, 0, 0.3503], ["Bi", "4c", 0.1654, 0.4974, 0.6786], ["Bi", "4c", 0.1799, 0.5556, 0.0174], ["Hf", "2a", 0, 0.9827, 0], ["P", "4c", 0.1326, 0.4794, 0.2774], ["O", "2b", 0, 0.2493, 0.5], ["O", "2b", 0, 0.7638, 0.5], ["O", "4c", 0.0507, 0.6972, 0.166], ["O", "4c", 0.0683, 0.2427, 0.172], ["O", "4c", 0.1383, 0.4644, 0.4144], ["O", "4c", 0.1465, 0.7367, 0.8189], ["O", "4c", 0.1474, 0.2304, 0.8142], ["O", "4c", 0.1529, 0.9294, 0.058], ["O", "4c", 0.2486, 0.5017, 0.318]], "relaxed_in": "r²SCAN", "starting_structure": "a guess, made by putting other elements into another crystal's structure, and relaxing or resizing it with learned potentials"}, "ground_state": {"method": "r²SCAN", "program": "our DFT code", "energy_above_hull_meV_per_atom": 0, "magnetic_order": "none"}, "notes_on_the_results": {"notes": ["VASP then ran HSE06 on six of the defect's structures and on the perfect cell, with the atoms held. Those are the states that were stable in r²SCAN or might become so, with any other spin that lay lowest in PBEsol but that neither of the two could hold, and the hybrid hasn't tested any other charge. The valence-band top is the perfect cell's highest level, moved by r²SCAN's step from its k-point to the true top, and the gap of 4.1 eV is HSE06's by our DFT code. These values leave out spin–orbit coupling, which narrows the ground state's gap by 0.35 eV.", "As the Fermi level rises through the gap, the defect's charge goes from +5 to +4, then +2, then +1, then 0. (+5/+4) lies 0.58 eV above the valence-band top and 3.54 eV below the conduction-band bottom. (+4/+2) lies 2.02 eV above the valence-band top and 2.10 eV below the conduction-band bottom. It takes more than one electron at once (negative U), and there the charge +3 lies 0.11 eV higher. (+2/+1) lies 3.74 eV above the valence-band top and 0.37 eV below the conduction-band bottom. (+1/0) lies 3.98 eV above the valence-band top and 0.13 eV below the conduction-band bottom. No negative state was found to be stable in the gap.", "Counting from the valence-band top, the study from r²SCAN's energies, in the same gap, has (+5/+4) at 0.70 eV; (+4/+2) at 2.03 eV; (+2/+1) at 3.65 eV; (+1/0) at 4.05 eV.", "At a charge of +4, it has 5 O at 1.98 to 2.05 Å, and one Bi atom has moved 1.5 Å away from it. At a charge of +5, with one unpaired electron and 69% of the atoms' spin on two O and one Bi, it has 5 O at 1.97 to 2.04 Å, and one Bi atom has moved 1.5 Å away from it. At a charge of +2, it has 4 O at 1.99 to 2.02 Å, and one Bi atom has moved 2.0 Å away from it. At a charge of +1, with one unpaired electron and 60% of the atoms' spin on one Bi, it has 4 O at 2.00 to 2.03 Å, and one Bi atom has moved 2.0 Å away from it. At a charge of 0, it has 5 O at 1.96 to 2.23 Å, and one Bi atom has moved 1.6 Å away from it.", "At a charge of 0 at least one starting structure didn't settle, or rearranged the whole cell, and is left out. Where Hf has a partly filled d or f shell, its levels are less sure, since its structures and spins come from semilocal functionals, and a hybrid too can misplace such a shell. No run was made at a negative charge, since the search stops where PBEsol shows no level of the defect's own for more electrons, so such a state isn't ruled out. At a charge of +5 the correction for the cell's size is 2.0 eV. It takes the charge as a point, and hasn't been tested here at so high a charge, so what rests on that state is less sure than usual.", "Each charge's spin was chosen at a k-point that splits degenerate levels, and in PBEsol unless another came close there, so a higher one may be the true one. Only its likeliest places were calculated, so a lower one may have been missed. At a charge of +2 and +1 it has pushed one Bi so far that it may have taken that atom's site, and left that atom as the interstitial. The two may then cost less apart. Only the nearest neighbours are listed, so longer bonds may be left out.", "The charge +1 is stable by only 0.12 eV, which is within this method's error, so it may not be stable at all. In such a compound of Bi, HSE06's gap may be too wide as well as too narrow, and the levels' depths err with it.", "The remaining notes are on the crystal's structure and ground state.", "Without spin–orbit coupling, a wide gap in r²SCAN of an oxide of Bi is typically within about 10% of the measured edge of absorption."], "on_the_method": {"known_error": "This sort of defect wasn't checked systematically, but donors' levels deeper than 0.1 eV were 0.3 eV from measured ones on average, and anion vacancies' 0.5 eV."}}, "run_times": {"this_property": ["Our DFT code, r²SCAN single point (25 atoms, 24 k-points): 18 s on 4 vCPUs (AMD EPYC).", "Our DFT code, HSE06 single point with band energies (25 atoms, 24 k-points, bands at 1 k-point): 2.7 min on 16 vCPUs (AMD EPYC).", "Our DFT code, r²SCAN single point with band energies (25 atoms, 72 k-points, bands at 4 k-points): 15 s on 16 vCPUs (AMD EPYC).", "Our DFT code, r²SCAN DFPT Γ-point phonons, permittivity and Born charges with their ground state (25 atoms, 24 k-points, further k-points of its own for the field's response): 1.8 min on 16 vCPUs (AMD EPYC).", "Our DFT code, r²SCAN DFPT Γ-point phonons with their ground state (25 atoms, 120 k-points): 4.3 min on 16 vCPUs (AMD EPYC).", "pydefect, finite-size charge corrections, 23 runs: 2 to 3 s each on 4 vCPUs, summing to 55 s.", "Its runs, timed or not, include those on the perfect crystal, and the semilocal search for the defect's structures."]}}